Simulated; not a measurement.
{"formula": "CaMg2VF8", "space_group": "Cmmm", "property": "magnetic ground state among collinear orders", "method": {"name": "r²SCAN+U (U = 1 eV on V)", "program": "dft", "known_error": "On oxides and halides with a U in our tests, it told rightly whether a magnet has a net moment or is an antiferromagnet in 158 of 184, missed measured ordered moments by 0.3 μB on average, and gave an order to 10 of 11 that really have none. Its competing phases and elements may have used one too. Put on one zero, their energies agreed within 0.13 meV per atom in nine of ten, but about one magnetic run in fifty ended in another state."}, "notes": ["The moments are spins alone, and a site's is that within a sphere whose radius is about 0.4 of its atom's shortest bond.", "In our tests on five chlorides and bromides, the gap in r²SCAN with a U was up to 1.5 eV too narrow. We have tested no fluoride, whose gap may be several eV too narrow."], "caution": "Some of these results are doubtful; see the notes after them.", "values": {"magnetic_order": "ferromagnetic", "kind_of_order_is_decided_in_this_method": false, "net_moment_μB_per_formula_unit": 3.0, "magnetisation_T": 0.23, "site_moments_μB": {"V": 2.28}, "list_of_orders": [{"order": "spins opposed in half of the V–V pairs at 4.84 Å and all at 6.37 Å", "energy_meV_per_magnetic_atom": -0.2}, {"order": "spins opposed in none of the V–V pairs at 4.84 Å and all at 6.37 Å", "energy_meV_per_magnetic_atom": -0.1}, {"order": "spins opposed in all of the V–V pairs at 4.84 Å and all at 6.37 Å", "energy_meV_per_magnetic_atom": -0.1}, {"order": "spins opposed in half of the V–V pairs at 4.84 Å and none at 6.37 Å", "energy_meV_per_magnetic_atom": 0.0}, {"order": "parallel spins", "energy_meV_per_magnetic_atom": 0}]}, "structure": {"cell": {"a": 6.82, "b": 6.876, "c": 6.368}, "sites": [["Ca", "2a", 0, 0, 0], ["Mg", "4l", 0, 0.5, 0.2561], ["V", "2d", 0, 0, 0.5], ["F", "4i", 0, 0.322, 0], ["F", "4j", 0, 0.3083, 0.5], ["F", "8o", 0.2123, 0, 0.2656]], "relaxed_in": "r²SCAN+U (U = 1 eV on V)", "starting_structure": "a calculated one from the Alexandria database"}, "ground_state": {"method": "r²SCAN+U", "program": "dft", "energy_above_hull_meV_per_atom": 43}, "notes_on_the_results": {"notes": ["By their coarse meshes of k-points, the list's energies can be several meV off.", "The lowest orders that were compared lie within 1 meV per magnetic atom of each other, so in this method the crystal would order only below about 10 K, if at all, unless other pairs of spins couple more strongly.", "The magnetic order is undecided, since the lowest states are too close to rank with confidence. One of them has opposed spins and no net moment, and the values are for another.", "No state is clearly lower than this one, of those found from seven collinear starts. The list's distances and energies, per V, are from rougher runs with fewer k-points, on the structure relaxed from parallel spins. With the full k-points, and relaxed only where that promised a gain, the best other state lies 0.2 meV per V lower. That is so slight that parallel spins are shown by convention. The gap depends on the order: in r²SCAN+U and on the same k-points, another state, with opposed spins and no net moment, has a gap that is 0.12 eV wider. The list leaves out further states, from 0.0 up."]}}